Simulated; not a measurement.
{"title": "Later ligand exchange, on hydroxylated hexagonal La₂O₃(0001), with 10.0 OH per nm²: first TaCl₅ binds at O–H and loses Cl as HCl; and in this step the grafted group loses Cl as HCl to another O–H", "sort": "later ligand exchange", "process": "Steps of this sort occur in a precursor's half-cycle of atomic layer deposition. These molecules and this surface are one of many combinations that were calculated for comparison, and need not be a working process.", "equation": "O–H* + O–TaCl₄* → (O)₂TaCl₃* + HCl", "notation": "A star marks what is bound to the surface. The atoms before a grafted atom count the surface's hydrogens that its ligands have taken, and it may be bonded to more.", "surface": "hydroxylated hexagonal La₂O₃(0001), with 10.0 OH per nm², carrying the product of O–H* + TaCl₅ → O–TaCl₄* + HCl. Its Ta atom is bonded to two O of the face's own. Beyond those equations, a proton has moved between the face's own groups, making an OH₂ bonded to two La", "molecules": ["TaCl₅, tantalum pentachloride", "HCl, hydrogen chloride"], "series": [{"series": "on several surfaces: first TaCl₅ binds at X–H and loses Cl as HCl; and in this step the grafted group loses Cl as HCl to another X–H", "what_changes": "the surface", "here": "hydroxylated hexagonal La₂O₃(0001), with 10.0 OH per nm²"}, {"series": "on hydroxylated hexagonal La₂O₃(0001), with 10.0 OH per nm²: first TaL₅ binds at O–H and loses L as HL; and in this step the grafted group loses L as HL to another O–H", "what_changes": "the ligand L", "here": "Cl"}, {"series": "on hydroxylated hexagonal La₂O₃(0001), with 10.0 OH per nm²: TaCl₅ loses one Cl after another, the first as it arrives from the gas", "what_changes": "the number of ligands already lost", "here": 1}], "method": {"slab": "The slab was cut from the bulk crystal, with 2 layers of five planes, of which the lowest is held. Water was split on it, at places that were sought with the learned potential PET-MAD and ranked in r²SCAN+rVV10. Its top layer is an oxyhydroxide, with one OH in twelve buried. Its back is bare and relaxed. The cell has r²SCAN+rVV10's own lattice constants. The ending has many forms. This is the lowest that a search found in this cell, and an adsorbate may bring about a lower one. For this record DFT relaxed all but the 45 held atoms of the slab's 112 (La₃₆TaH₁₁O₆₀Cl₄), in a periodic cell of 11.79 by 11.79 Å at 120° (1.20 nm²) that is 27.5 Å high.", "dft": "Plane-wave PAW DFT in our DFT code, with a cutoff of 540 eV (around which the plane waves fade out), the Γ point alone, Gaussian smearing of 0.01 eV and a dipole correction. Each gas is one molecule in a box, at the same cutoff. Structures were converged on r²SCAN+rVV10's own forces, to 0.03 eV/Å unless a doubt says otherwise, by our optimiser, in which a learned potential only chooses the next point. Each energy is then a single point with a search for lower electronic states, magnetic ones included. The values in HSE06-D3(BJ), rev-vdW-DF2, RPBE and ωB97M-V are such single points on r²SCAN+rVV10's structures, and not those methods' own minima or saddles. RPBE has no dispersion term, so can put a state that dispersion binds, as it does a large adsorbed molecule, far too high.", "search": "Paths were searched with the potential PET-MAD (PET-MAD-S 1.6, learned from r²SCAN without spin), with D3(BJ) added. From 42 choices of reacting atoms it relaxed 209 poses with the bonds half made, tried to climb from 32 of them to saddles, and drove the bonds from 20 other starts, and found 20 paths, repeats included. The choices were of these sorts: at an OH₂ bonded to two La, with that group's own hydrogen; at an OH bonded to three La, with that group's own hydrogen; at an OH₂ bonded to two La, with the proton of a neighbour, an OH bonded to three La; at an OH bonded to three La, with the proton of a neighbour, an OH₂ bonded to two La; at an OH bonded to three La, with the proton of a neighbour, an OH bonded to three La; at an O atom bonded to four La, with the proton of a neighbour, an OH bonded to three La; with the proton of an OH₂ bonded to two La, the Ta keeping the bonds that it has; with the proton of an OH bonded to three La, the Ta keeping the bonds that it has. A second learned potential made 178 further searches for saddles. 5 of the lowest paths were then tried in DFT. The record gives one that runs downhill from the gas if there is one, and otherwise the lowest, preferring those without side reactions. Each saddle has a negative curvature in DFT, and was followed down on both sides. A lower path, or another reaction altogether, may exist.", "zero_point_terms": "They are harmonic, from the vibrations of 14 atoms at and around the reacting bonds, with all the others held. Each is for r²SCAN+rVV10's own states, and needn't suit a method whose value is between others.", "warnings": "The optimiser's points go through the program's interface for dynamics, which can warn of a trajectory's energy whenever the search jumps to an unrelated structure. A real change of electronic state at a given structure shows against its single point, and is then listed as a doubt."}, "known_errors": ["This sort of step missed our check against measurements. Against 4 measured apparent activation energies, of silanes with silica's OH and of water with Al–CH₃, with zero-point terms added, r²SCAN+rVV10 was off by 0.27 eV on average (31% of their mean size), and too low in 2. On the same structures the error was 0.26 eV (30%) in HSE06-D3(BJ), 0.28 eV (33%) in rev-vdW-DF2, 0.48 eV (56%) in RPBE. Of 5 differences over 0.3 eV between those cases, r²SCAN+rVV10 had the right sign in 3, and was off by 0.45 eV (55%) on average. One reference was measured in supercritical CO₂, and one is our slope through two measured rates. No barrier of a metal precursor, or on a nitride, was checked. As a rough test of energies, one molecule's ligand exchanges in r²SCAN+rVV10 released this share of a whole cycle's measured heat, which includes the film's condensation: 72% for Al₂O₃.", "In 97 random steps of this kind, searched with one potential, a second search with twice the tries found a path more than 0.1 eV lower, or one with no barrier, in 16, where barriers averaged 0.9 eV. Three slower ones hadn't ended, and neither search can find a mechanism that wasn't among its routes.", "On our structures, mostly of non-metals, VASP's single points repeated 133 of r²SCAN+rVV10's barriers to 0.008 eV on average (1% of their mean size), and 159 reaction energies to 0.012 eV (1%). A finer k-mesh moved such values by under 0.01 eV on average (under 1%), and by 0.17 eV at most.", "Energies are electronic ones, extrapolated to no smearing, with no zero-point, thermal or entropy terms and no spin–orbit coupling. They hold for this slab and coverage, and the slab's size wasn't varied for this case."], "doubts": ["Some of these results are doubtful; see the notes after them."], "reacting_bonds": {"site_and_mechanism": "at an OH bonded to three La, with that group's own hydrogen", "bonds_to_form": ["H97–Cl111", "Ta108–O89"], "bonds_to_break": ["O89–H97"], "bonds_free_to_break_or_stay": ["La75–Cl111", "Ta108–Cl111"]}, "outcome": "Two saddles were found on the path. The path's largest rise is from intermediate 1 to the products apart.", "values": [{"quantity": "barrier", "definition": "The energy of saddle 1 less that of the surface before the step. It's the path's largest rise from a minimum to a later saddle. The path itself starts 0.53 eV above the latter, and no barrier between those two was calculated.", "eV": {"r²SCAN+rVV10": 0.94, "HSE06-D3(BJ)": 0.92, "rev-vdW-DF2": 0.85, "RPBE": 0.5, "ωB97M-V": 1.08}, "agreement": "The slab's 4 methods with dispersion span 0.23 eV, or 24% of r²SCAN+rVV10's value.", "zero_point_term_to_add_eV": {"r²SCAN+rVV10": 0.0}}, {"quantity": "reverse barrier, out of an earlier well", "definition": "The energy of saddle 1 less that of intermediate 1. It's the largest such rise on the way back from the path's end. Intermediate 1 comes before the step's own change is complete, and from the path's end back to it the largest rise is only 0.02 eV in r²SCAN+rVV10.", "eV": {"r²SCAN+rVV10": 1.07, "HSE06-D3(BJ)": 1.07, "rev-vdW-DF2": 1.0, "RPBE": 0.88, "ωB97M-V": 1.12}, "agreement": "The slab's 4 methods with dispersion span 0.12 eV, or 11% of r²SCAN+rVV10's value.", "zero_point_term_to_add_eV": {"r²SCAN+rVV10": -0.03}}, {"quantity": "largest rise", "definition": "Each method's own largest rise from one state to a later one, between the reactants and the products, among the states that it calculated. In r²SCAN+rVV10 it's from intermediate 1 to the products apart.", "eV": {"r²SCAN+rVV10": 1.32, "HSE06-D3(BJ)": 1.34, "rev-vdW-DF2": 1.12, "RPBE": 0.62, "ωB97M-V": 1.3}, "agreement": "The slab's 4 methods with dispersion span 0.22 eV, or 17% of r²SCAN+rVV10's value.", "zero_point_term_to_add_eV": {"r²SCAN+rVV10": -0.15}}, {"quantity": "reaction energy", "definition": "The energy of the products apart less that of the surface before the step. It's negative where the step releases energy. The surface after was relaxed from this path's end, and may not be in its lowest form.", "eV": {"r²SCAN+rVV10": 1.18, "HSE06-D3(BJ)": 1.19, "rev-vdW-DF2": 0.97, "RPBE": 0.25, "ωB97M-V": 1.26}, "agreement": "The slab's 4 methods with dispersion agree on the sign, and span 0.29 eV, or 25% of r²SCAN+rVV10's value. RPBE, without dispersion, has the same sign as r²SCAN+rVV10.", "zero_point_term_to_add_eV": {"r²SCAN+rVV10": -0.12}}, {"quantity": "reaction energy to the lowest product found", "definition": "The same equation's energy, to the lowest product of a separate search over sites and conformers, which a learned potential proposed and DFT relaxed. No path to that product was calculated. This case's series take this value. Its route or site, before it relaxed: at an OH bonded to three La, with the proton of a neighbour, an OH₂ bonded to two La. In it La75 is bonded to O82, O69, O70, O65, O89, O100, O87 and O86; O89 is bonded to H97, Ta108 and La75; O100 is bonded to H103, La80, La78 and La75; Ta108 is bonded to O91, O87, O89, Cl109, Cl112 and Cl110. The surface has also rebuilt (La78–Cl110 and La81–O93 formed, and O72–La78 and La74–O86 parted), which the value includes.", "eV": {"r²SCAN+rVV10": 1.03, "HSE06-D3(BJ)": 1.08, "rev-vdW-DF2": 0.87, "RPBE": 0.11, "ωB97M-V": 0.98}, "agreement": "The slab's 4 methods with dispersion agree on the sign, and span 0.21 eV, or 20% of r²SCAN+rVV10's value. RPBE, without dispersion, has the same sign as r²SCAN+rVV10."}, {"quantity": "reaction energy before anything leaves", "definition": "The energy of the path's end less that of the surface before the step.", "eV": {"r²SCAN+rVV10": 0.67, "HSE06-D3(BJ)": 0.62, "rev-vdW-DF2": 0.52, "RPBE": 0.11, "ωB97M-V": 0.81}, "agreement": "The slab's 4 methods with dispersion agree on the sign, and span 0.29 eV, or 43% of r²SCAN+rVV10's value. RPBE, without dispersion, has the same sign as r²SCAN+rVV10.", "zero_point_term_to_add_eV": {"r²SCAN+rVV10": -0.09}}, {"quantity": "desorption energy of what leaves", "definition": "The energy of the products apart less that of the path's end. It includes the surface's relaxation afterwards, and no barrier to it was searched for.", "eV": {"r²SCAN+rVV10": 0.51, "HSE06-D3(BJ)": 0.57, "rev-vdW-DF2": 0.46, "RPBE": 0.14, "ωB97M-V": 0.45}, "agreement": "The slab's 4 methods with dispersion agree on the sign, and span 0.12 eV, or 24% of r²SCAN+rVV10's value. RPBE, without dispersion, has the same sign as r²SCAN+rVV10.", "zero_point_term_to_add_eV": {"r²SCAN+rVV10": -0.04}}], "rate_constants": {"about": "log₁₀ of rates in s⁻¹ over one saddle at one site, by harmonic transition-state theory. Each takes its method's energies, and r²SCAN+rVV10's quantum vibrations of the atoms that the zero-point terms cover, with those under 50 cm⁻¹ raised to that. The spread is that of the methods with dispersion. It isn't the whole error, since tunnelling, other paths, anharmonic motion and the other atoms' entropy are left out. None is given where a barrier is too low for the theory, or from a molecule that the method binds by under 3kT. They haven't been checked against measurements, and aren't rates of growth or etching.", "tables": [{"of": "From the surface before the step over saddle 1. The products lie above this saddle, so the whole step can be far slower.", "rates": [{"celsius": 100, "log10_per_second": {"r²SCAN+rVV10": 0.1, "HSE06-D3(BJ)": 0.3, "rev-vdW-DF2": 1.3, "RPBE": 6.0, "ωB97M-V": -1.9}, "spread_in_decades": 3.2}, {"celsius": 200, "log10_per_second": {"r²SCAN+rVV10": 2.8, "HSE06-D3(BJ)": 3.0, "rev-vdW-DF2": 3.7, "RPBE": 7.4, "ωB97M-V": 1.3}, "spread_in_decades": 2.4}, {"celsius": 300, "log10_per_second": {"r²SCAN+rVV10": 4.5, "HSE06-D3(BJ)": 4.7, "rev-vdW-DF2": 5.3, "RPBE": 8.4, "ωB97M-V": 3.3}, "spread_in_decades": 2.0}, {"celsius": 400, "log10_per_second": {"r²SCAN+rVV10": 5.8, "HSE06-D3(BJ)": 5.9, "rev-vdW-DF2": 6.4, "RPBE": 9.0, "ωB97M-V": 4.7}, "spread_in_decades": 1.7}]}, {"of": "Backwards from intermediate 1 over saddle 1.", "rates": [{"celsius": 100, "log10_per_second": {"r²SCAN+rVV10": -1.3, "HSE06-D3(BJ)": -1.3, "rev-vdW-DF2": -0.3, "RPBE": 1.3, "ωB97M-V": -1.9}, "spread_in_decades": 1.6}, {"celsius": 200, "log10_per_second": {"r²SCAN+rVV10": 1.7, "HSE06-D3(BJ)": 1.7, "rev-vdW-DF2": 2.5, "RPBE": 3.8, "ωB97M-V": 1.2}, "spread_in_decades": 1.3}, {"celsius": 300, "log10_per_second": {"r²SCAN+rVV10": 3.7, "HSE06-D3(BJ)": 3.7, "rev-vdW-DF2": 4.3, "RPBE": 5.4, "ωB97M-V": 3.3}, "spread_in_decades": 1.0}, {"celsius": 400, "log10_per_second": {"r²SCAN+rVV10": 5.1, "HSE06-D3(BJ)": 5.1, "rev-vdW-DF2": 5.6, "RPBE": 6.5, "ωB97M-V": 4.7}, "spread_in_decades": 0.9}]}]}, "states": {"about": "All of these are r²SCAN+rVV10's, unless a key names another method. An atom's number is its place in the cell, and a bonded neighbour is any atom within about 1.3 times the sum of the covalent radii, which at a saddle can be a mere contact. Energies count from the surface before the step, with any arriving gas far away. An imaginary wavenumber is from DFT's curvature along a direction that the optimiser's model gave, so its size is a lower limit. Stiff vibrations are the harmonic ones above 1300 cm⁻¹, of the atoms around the reacting bonds alone. A slab's gap and edges are those of the whole thin slab at its k-points, surface states and underside included, so they aren't the material's own. Where a molecule has no bound empty level, its LUMO is a state of its box. The dipole is the whole cell's, and is positive where its positive end is on top.", "in_order": [{"state": "the surface before the step", "is": "a minimum", "energy_eV": 0.0, "lengths_Å": {"H97–Cl111": 2.72, "Ta108–O89": 4.44, "O89–H97": 0.96, "La75–Cl111": 3.09, "Ta108–Cl111": 2.47}, "stiff_vibrations_per_cm": [3282, 3795], "bonded_neighbours_Å": {"La75": "O82 2.32, O69 2.40, O89 2.42, O70 2.47, O87 2.58, O65 2.63, Cl111 3.09", "O89": "H97 0.96, La75 2.42, La77 2.54, La80 2.56", "H97": "O89 0.96", "Ta108": "O91 1.84, O87 1.89, Cl109 2.39, Cl111 2.47, Cl110 2.48, Cl112 2.48", "Cl111": "Ta108 2.47, La75 3.09"}, "bader_charges_e": {"La75": 2.1, "O89": -1.31, "H97": 0.57, "Ta108": 2.76, "Cl111": -0.69}, "gap_eV": {"r²SCAN+rVV10": 3.31, "HSE06-D3(BJ)": 4.33}, "band_edges_from_the_vacuum_eV": {"r²SCAN+rVV10": {"highest_filled": -6.65, "lowest_empty": -3.34}, "HSE06-D3(BJ)": {"highest_filled": -7.3, "lowest_empty": -2.97}}, "dipole_e_Å": -0.68}, {"state": "the path's start", "is": "a minimum", "energy_eV": 0.53, "lengths_Å": {"H97–Cl111": 2.63, "Ta108–O89": 4.16, "O89–H97": 0.97, "La75–Cl111": 3.04, "Ta108–Cl111": 3.73}, "other_bonds_since_the_reactants": "La75–O86, La76–Cl111, La79–Cl111, La81–O93 and O89–H107 formed, and O71–La80, La74–O86, La75–O87, La76–O91, La77–O89, La79–Cl112, La80–O89 and O100–H107 parted"}, {"state": "saddle 1", "is": "a saddle", "energy_eV": 0.94, "lengths_Å": {"H97–Cl111": 2.91, "Ta108–O89": 3.26, "O89–H97": 0.96, "La75–Cl111": 3.48, "Ta108–Cl111": 4.2}, "angles_deg": {"O89–H97–Cl111": 101, "La75–Cl111–H97": 61, "Ta108–Cl111–H97": 49, "H97–O89–Ta108": 77, "Cl111–Ta108–O89": 49}, "imaginary_wavenumber_per_cm": 86, "stiff_vibrations_per_cm": [1576, 2776, 3786], "bonded_neighbours_Å": {"La75": "O82 2.32, O69 2.32, O70 2.49, O89 2.55, O65 2.68, O86 2.68, O87 2.89, Cl111 3.48", "O89": "H97 0.96, H107 1.02, La75 2.55", "H97": "O89 0.96", "Ta108": "O91 1.80, O87 1.83, Cl109 2.33, Cl112 2.35, Cl110 2.62", "Cl111": "La76 3.06, La81 3.13, La75 3.48"}, "bader_charges_e": {"La75": 2.12, "O89": -1.29, "H97": 0.61, "Ta108": 2.69, "Cl111": -0.79}, "gap_eV": {"r²SCAN+rVV10": 3.22, "HSE06-D3(BJ)": 4.23}, "dipole_e_Å": -0.38, "other_bonds_since_the_reactants": "La75–O86, La76–Cl111, La78–Cl110, La81–O93, La81–Cl111 and O89–H107 formed, and O69–La78, La74–O86, La77–O89, La80–O89, La81–O101 and O100–H107 parted"}, {"state": "intermediate 1", "is": "a minimum", "energy_eV": -0.13, "lengths_Å": {"H97–Cl111": 2.25, "Ta108–O89": 2.0, "O89–H97": 0.98, "La75–Cl111": 3.89, "Ta108–Cl111": 4.22}, "stiff_vibrations_per_cm": [1311, 3409, 3469], "bonded_neighbours_Å": {"La75": "O82 2.30, O69 2.30, O70 2.49, O86 2.62, O87 2.64, O89 2.67, O65 2.85", "O89": "H97 0.98, Ta108 2.00, La75 2.67", "H97": "O89 0.98", "Ta108": "O91 1.82, O87 1.90, O89 2.00, Cl109 2.35, Cl112 2.49, Cl110 2.76", "Cl111": "La81 3.05, La76 3.25"}, "bader_charges_e": {"La75": 2.11, "O89": -1.28, "H97": 0.62, "Ta108": 2.81, "Cl111": -0.79}, "gap_eV": {"r²SCAN+rVV10": 3.37, "HSE06-D3(BJ)": 4.4}, "dipole_e_Å": -0.76, "other_bonds_since_the_reactants": "La75–O86, La78–Cl110, La81–O93 and La81–Cl111 formed, and La60–O69, O69–La78, La74–O86, La77–O89, La78–O100, La78–H103, La80–O89 and La81–O101 parted"}, {"state": "saddle 2", "is": "a saddle", "energy_eV": 0.69, "lengths_Å": {"H97–Cl111": 1.3, "Ta108–O89": 1.83, "O89–H97": 2.42, "La75–Cl111": 4.79, "Ta108–Cl111": 4.31}, "angles_deg": {"O89–H97–Cl111": 127, "La75–Cl111–H97": 62, "Ta108–Cl111–H97": 20, "H97–O89–Ta108": 93, "Cl111–Ta108–O89": 48}, "imaginary_wavenumber_per_cm": 183, "stiff_vibrations_per_cm": [1428, 2717, 2779], "bonded_neighbours_Å": {"La75": "O82 2.31, O69 2.35, O70 2.53, O89 2.55, O86 2.65, O87 2.69, O65 2.73", "O89": "Ta108 1.83, La75 2.55", "H97": "Cl111 1.30", "Ta108": "O89 1.83, O91 1.85, O87 1.94, Cl109 2.38, Cl112 2.65, Cl110 2.70", "Cl111": "H97 1.30"}, "bader_charges_e": {"La75": 2.1, "O89": -1.19, "H97": 0.36, "Ta108": 2.79, "Cl111": -0.37}, "gap_eV": {"r²SCAN+rVV10": 4.05, "HSE06-D3(BJ)": 5.11}, "dipole_e_Å": -0.7, "other_bonds_since_the_reactants": "La75–O86, La78–Cl110 and La81–O93 formed, and La74–O86, La77–O89 and La80–O89 parted"}, {"state": "the path's end", "is": "a minimum", "energy_eV": 0.67, "lengths_Å": {"H97–Cl111": 1.32, "Ta108–O89": 1.83, "O89–H97": 2.84, "La75–Cl111": 4.79, "Ta108–Cl111": 4.17}, "stiff_vibrations_per_cm": [1439, 2401, 2678], "bonded_neighbours_Å": {"La75": "O82 2.31, O69 2.35, O70 2.53, O89 2.54, O86 2.65, O65 2.72, O87 2.73", "O89": "Ta108 1.83, La75 2.54", "H97": "Cl111 1.32", "Ta108": "O89 1.83, O91 1.86, O87 1.93, Cl109 2.41, Cl112 2.64, Cl110 2.67", "Cl111": "H97 1.32"}, "bader_charges_e": {"La75": 2.1, "O89": -1.18, "H97": 0.37, "Ta108": 2.79, "Cl111": -0.42}, "gap_eV": {"r²SCAN+rVV10": 4.04, "HSE06-D3(BJ)": 5.11}, "dipole_e_Å": -0.69, "other_bonds_since_the_reactants": "La75–O86, La78–Cl110 and La81–O93 formed, and La74–O86, La77–O89 and La80–O89 parted"}, {"state": "the surface after the step", "is": "a minimum", "lengths_Å": {"Ta108–O89": 1.83}, "stiff_vibrations_per_cm": [1427, 2781], "bonded_neighbours_Å": {"La75": "O82 2.31, O69 2.34, O70 2.52, O89 2.56, O86 2.65, O87 2.67, O65 2.76", "O89": "Ta108 1.83, La75 2.56", "Ta108": "O89 1.83, O91 1.86, O87 1.95, Cl109 2.35, Cl112 2.72, Cl110 2.73"}, "bader_charges_e": {"La75": 2.1, "O89": -1.18, "Ta108": 2.78}, "gap_eV": {"r²SCAN+rVV10": 4.08, "HSE06-D3(BJ)": 5.14}, "band_edges_from_the_vacuum_eV": {"r²SCAN+rVV10": {"highest_filled": -6.58, "lowest_empty": -2.5}, "HSE06-D3(BJ)": {"highest_filled": -7.23, "lowest_empty": -2.09}}, "dipole_e_Å": -0.65, "other_bonds_since_the_reactants": "La75–O86, La78–Cl110 and La81–O93 formed, and La74–O86, La77–O89 and La80–O89 parted"}, {"state": "the leaving gas", "is": "a molecule of HCl", "lengths_Å": {"H97–Cl111": 1.28}, "stiff_vibrations_per_cm": [2973], "bonded_neighbours_Å": {"H97": "Cl111 1.28", "Cl111": "H97 1.28"}, "bader_charges_e": {"H97": 0.29, "Cl111": -0.29}, "homo_lumo_gap_eV": {"r²SCAN+rVV10": 7.77, "HSE06-D3(BJ)": 8.29}}]}, "structures": {"about": "Positions in Å of the reacting groups and the atoms that hold them, with the vacuum along +z. The slab is periodic in its plane, so two bonded atoms may be printed a cell apart. The minima and saddles are r²SCAN+rVV10's.", "the path's start": "O65 0.13 -0.36 14.19; O69 3.46 -0.18 14.65; O70 2.81 2.91 14.74; La75 1.76 1.09 15.77; La76 -0.03 4.59 16.00; La78 6.09 0.81 15.90; La79 3.76 4.54 16.17; La81 -2.05 1.41 15.87; O82 -0.04 2.40 15.15; O86 -0.30 -0.17 16.89; O87 4.83 2.49 17.35; O89 2.48 0.16 18.09; O91 4.33 4.74 18.68; H97 2.37 0.85 18.76; H107 3.47 -0.04 18.06; Ta108 5.18 3.20 18.98; Cl109 3.78 2.30 20.59; Cl110 6.84 1.35 19.59; Cl111 1.59 3.22 17.93; Cl112 7.23 4.53 19.05", "saddle 1": "O65 0.12 -0.26 14.11; O69 3.21 -0.14 14.69; O70 2.52 3.10 14.45; La75 1.64 1.18 15.77; La76 0.01 4.70 16.41; La78 5.89 0.91 16.30; La79 3.66 4.75 15.68; La81 -2.11 1.42 15.94; O82 -0.15 2.56 15.23; O86 -0.39 -0.27 16.75; O87 3.98 2.37 17.00; O89 2.16 0.36 18.13; O91 2.52 4.29 17.96; H97 1.87 0.62 19.01; H107 3.08 -0.06 18.14; Ta108 3.75 3.16 18.63; Cl109 2.63 2.41 20.53; Cl110 5.74 1.61 19.36; Cl111 -0.37 2.37 18.36; Cl112 5.39 4.83 18.79", "saddle 2": "O65 0.13 -0.29 14.14; O69 3.30 -0.05 14.61; O70 2.42 3.22 14.30; La75 1.71 1.26 15.73; La76 0.04 4.69 16.28; La78 5.77 0.92 16.16; La79 3.71 4.73 15.80; La81 -2.18 1.47 16.01; O82 -0.18 2.52 15.30; O86 -0.25 -0.12 16.86; O87 3.97 2.37 16.69; O89 2.18 1.13 18.23; O91 2.02 3.87 17.61; H97 0.52 1.83 19.85; H107 3.12 -0.12 18.04; Ta108 3.17 2.66 18.43; Cl109 2.62 3.05 20.72; Cl110 5.37 1.31 19.21; Cl111 -0.75 1.56 19.82; Cl112 5.00 4.58 18.53", "the path's end": "O65 0.13 -0.29 14.15; O69 3.30 -0.05 14.61; O70 2.43 3.22 14.30; La75 1.71 1.26 15.72; La76 0.04 4.69 16.28; La78 5.78 0.92 16.17; La79 3.70 4.73 15.82; La81 -2.18 1.48 16.01; O82 -0.18 2.52 15.29; O86 -0.25 -0.10 16.87; O87 4.00 2.38 16.69; O89 2.25 1.05 18.19; O91 1.99 3.79 17.58; H97 0.56 2.22 20.15; H107 3.20 -0.14 18.02; Ta108 3.17 2.62 18.41; Cl109 2.49 2.99 20.70; Cl110 5.36 1.35 19.23; Cl111 -0.66 1.80 19.86; Cl112 4.91 4.59 18.59"}, "notes_on_the_results": {"doubts": ["The path's start lies 0.53 eV above the surface before the step. No path up to it was converged, so a higher saddle may lie there.", "By the path's start, O100–H107 parted too. The equation doesn't show that, and the energies include it.", "The path starts where Ta108–Cl111 parted already. No path up to there was converged, so a higher saddle may come first.", "The step draws O91 and O89, which are to hold Ta108, from 5.1 to 2.8 Å apart. Its energies include any strain of that, and may be far lower at a closer pair."]}, "run_times": ["search for the lowest product with the learned potential PET-MAD and D3(BJ), 2 runs (112 to 114 atoms): 607 to 734 s each on 16 vCPUs (AMD EPYC).", "first guesses at the step's saddles with the learned potential PET-MAD and D3(BJ), 2 runs (112 to 114 atoms): 241 to 391 s each on 16 vCPUs (Intel Xeon).", "relaxations with a learned potential, and not DFT, 2 runs (110 to 112 atoms): 26 to 52 s each on one shared H100.", "checks of the proposed structures with the learned potential PET-MAD and D3(BJ), 3 runs (112 to 114 atoms): 70 to 203 s each on 8 vCPUs (AMD EPYC).", "r²SCAN+rVV10 relaxation in our DFT code, with the learned potential PET-MAD choosing the steps, 9 runs (108 to 112 atoms): 59 to 213 s each on 16 vCPUs (AMD EPYC, Intel Xeon).", "r²SCAN+rVV10 single point in our DFT code, with a search for lower electronic states, 15 runs (108 to 112 atoms): 104 to 689 s each on 16 vCPUs (AMD EPYC, AMD EPYC 9755, Intel Xeon).", "r²SCAN+rVV10 relaxation of a molecule in our DFT code, with the learned potential PET-MAD choosing the steps, 2 runs (2 to 6 atoms): 15 to 20 s each on 8 vCPUs (AMD EPYC).", "r²SCAN+rVV10 single point of a molecule in our DFT code, with a search for lower electronic states, 2 runs (2 to 6 atoms): 21 to 27 s each on 8 vCPUs (AMD EPYC).", "relaxations with the learned potential PET-MAD and D3(BJ), 2 runs (110 to 112 atoms): 92 to 108 s each on 16 vCPUs (AMD EPYC).", "search for the step's paths with the learned potential PET-MAD and D3(BJ) (112 atoms): 5,414 s on 16 vCPUs (AMD EPYC).", "searches for saddles and their ends with a learned potential, and not DFT, 3 runs (112 atoms): 29 to 480 s each on one shared H100.", "turning groups about their bonds, with no energies: 4 s on 4 vCPUs (Intel Xeon).", "r²SCAN+rVV10 search for saddles and their ends in our DFT code, with the learned potential PET-MAD choosing the steps (112 atoms): 1,184 s on 16 vCPUs (AMD EPYC).", "rev-vdW-DF2 single point in our DFT code, with a search for lower electronic states, 2 runs (110 to 112 atoms): 100 to 121 s each on 16 vCPUs (Intel Xeon).", "RPBE single point in our DFT code, with a search for lower electronic states, 2 runs (110 to 112 atoms): 97 to 98 s each on 16 vCPUs (Intel Xeon).", "HSE06-D3(BJ) single point in our DFT code, with a search for lower electronic states, 2 runs (110 to 112 atoms): 15 to 19 s each on one H100.", "ωB97M-V single point in our DFT code, with a search for lower electronic states, 2 runs (110 to 112 atoms): 33 to 39 s each on one H100.", "rev-vdW-DF2 single point of a molecule in our DFT code, with a search for lower electronic states (2 atoms): 15 s on 8 vCPUs (AMD EPYC).", "RPBE single point of a molecule in our DFT code, with a search for lower electronic states (2 atoms): 9 s on 8 vCPUs (AMD EPYC).", "HSE06-D3(BJ) single point of a molecule in our DFT code, with a search for lower electronic states (2 atoms): 14 s on 8 vCPUs (AMD EPYC).", "ωB97M-V single point of a molecule in our DFT code, with a search for lower electronic states (2 atoms): 78 s on 8 vCPUs (Intel Xeon).", "rev-vdW-DF2 single points on 5 structures in our DFT code, with a search for lower electronic states (112 atoms): 898 s on 16 vCPUs (Intel Xeon).", "RPBE single points on 5 structures in our DFT code, with a search for lower electronic states (112 atoms): 608 s on 16 vCPUs (Intel Xeon).", "HSE06-D3(BJ) single points on 5 structures in our DFT code, with a search for lower electronic states (112 atoms): 83 s on one H100.", "ωB97M-V single points on 5 structures in our DFT code, with a search for lower electronic states (112 atoms): 203 s on one H100.", "r²SCAN+rVV10 force constants by finite differences in our DFT code, 6 runs (110 to 112 atoms): 705 to 1,326 s each on 16 vCPUs (AMD EPYC, Intel Xeon).", "r²SCAN+rVV10 force constants by finite differences in our DFT code (2 atoms): 27 s on 8 vCPUs (AMD EPYC)."]}